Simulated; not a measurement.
{"formula": "Y2FeSi2", "space_group": "Immm", "property": "orbital make-up of the electronic states", "method": {"name": "r²SCAN, with Löwdin's projections of the states", "program": "our DFT code", "known_error": "In our tests on 61 crystals, our DFT code and VASP agreed within 0.05 eV on a centre and 1 point on a share nine times in ten, but another choice of orbitals often changes a share by 10 to 60% of itself, and typically moves a centre by 0.1 eV, or by 0.3 for an early metal's d and 0.7 for a metal's p."}, "notes": ["Our DFT code projects the states on free atoms' orbitals, made orthogonal by Löwdin's method, and our own script averages over energy, so counts and shares are approximate.", "A shell's centre is the mean energy of the middle 80% of its filled states, over all its element's atoms, and its marks are the means around their 10% and 90% points. Its count includes its share of the bonds, so a formally empty shell has one too.", "Energies are from the Fermi level, and states are counted down to −12 eV, or −17 for Y 4d and Si 3p. A shell may have gaps between its marks, so its centre is a mean and needn't be a level. Weight in a distant band can pull a mark far out, and the centre too.", "Densities of states are of both spins, and are converged to about 5%, except beside narrow peaks and in dips. Those at the Fermi level are averaged over about 0.1 eV, so beside a steep edge they take in its tail.", "The rest of the states lies in shells that aren't named, such as most elements' outer s, or in no orbital, as between the atoms. Most metals' empty p shells aren't projected on, so their neighbours' counts and shares take in part of that weight.", "The d shell of Y is wide enough to take in part of the neighbours' states, so its weight in the filled states and at the Fermi level can be too high.", "The remaining notes are on the crystal's structure and ground state.", "r²SCAN puts the magnetic metals Cr, Fe and Co too low in energy beside many of their compounds, so one that has been made can seem unstable, most of all where that element is among its competing phases.", "r²SCAN can give a metal moments that are too large, or that the real one lacks, and can choose the wrong order."], "caution": "The crystal's structure or ground state is in some doubt; see the notes after the results.", "values": {"filled_shells": {"Y 4d": {"electrons_per_atom": 2.2, "centre_eV": -2.07, "lower_mark_eV": -6.5, "upper_mark_eV": -0.3}, "Fe 3d": {"electrons_per_atom": 6.7, "centre_eV": -2.59, "lower_mark_eV": -4.1, "upper_mark_eV": -0.7}, "Si 3p": {"electrons_per_atom": 3.1, "centre_eV": -2.88, "lower_mark_eV": -5.9, "upper_mark_eV": -1.1}}, "states_at_the_fermi_level_per_eV_per_atom": 0.46, "mean_states_per_eV_per_atom_in_ranges_from_the_fermi_level": {"−1.5 to 0 eV": 0.72, "−0.3 to 0 eV": 0.51, "0 to 0.3 eV": 0.53, "0 to 1.5 eV": 0.71}, "shares_at_the_fermi_level_percent": {"Y 4d": 46, "Fe 3d": 31, "Si 3p": 11, "the rest": 13}, "states_at_the_fermi_level_per_eV_per_atom_of_its_element": {"Y 4d": 0.52, "Fe 3d": 0.7, "Si 3p": 0.12}}, "structure": {"cell": {"a": 4.001, "b": 5.554, "c": 8.833}, "sites": [["Y", "4i", 0, 0, 0.3044], ["Fe", "2b", 0, 0.5, 0.5], ["Si", "4g", 0, 0.232, 0]], "relaxed_in": "r²SCAN", "starting_structure": "a calculated one from the Alexandria database"}, "ground_state": {"method": "r²SCAN", "program": "our DFT code", "energy_above_hull_meV_per_atom": 65, "magnetic_order": "antiferromagnetic"}, "notes_on_the_results": {"notes": ["Within 1.5 eV of the Fermi level the density of states, per eV and atom and averaged over about 0.1 eV, is highest (1.12) at −1.45 eV. Within 1.5 eV of the Fermi level it is lowest (0.36) at −1.15 eV.", "The remaining notes are on the crystal's structure and ground state.", "Another structure of this formula, one from the Materials Project in space group C2/m, lies 42 meV per atom below the crystal."]}, "run_times": {"this_property": ["Our DFT code, r²SCAN single point with density of states (10 atoms, 8×8×8 k-mesh, 14×14×14 k-mesh for the density of states, spin-polarised): 2.8 min on 16 vCPUs (Intel Xeon)."]}}